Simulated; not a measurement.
{"formula": "NpAs2", "space_group": "P4/nmm", "property": "phonon-limited electrical resistivity", "method": {"name": "An attempt at harmonic phonons and their coupling to each spin's electrons by linear response in PBEsol, without spin–orbit coupling, and then at the Boltzmann equation with the spins held as they came out, whose result our own script scales to the converged plasma energies", "program": "dft", "known_error": "It leaves out magnons and disorder of the spins, and in our tests it gave 0.24 to 0.79 times the measured resistivities of seven magnets that are ordered at 300 K, and Fe's current a polarisation of 21%, against 77% measured in a film (arXiv:2412.20531), but no crystal in those tests has f electrons among its bands. Those runs had passed the checks that this one failed."}, "notes": ["Magnons and disorder of the spins are left out. They add to the resistivity and mix the two spins' currents, the more so the nearer the ordering temperature is, which isn't calculated here. PBEsol treats the f electrons of Np as ordinary band electrons, which is wrong where they are nearly localised. Spin–orbit coupling, which mixes the spins, is left out too, and may matter with Np.", "These numbers are for spins that are held in order, which can itself make directions differ. If the real crystal orders only below 300 K, or not at all, then at 300 K its current isn't polarised, and any disordered moments may scatter more than the phonons do.", "It's in PBEsol since we don't run r²SCAN's linear response on magnets.", "The remaining notes are on the crystal's structure and ground state.", "A real form can lie above another if it is made at high pressure or temperature. DFT can also misrank two forms, as r²SCAN puts rutile above anatase, and hcp Co above bcc.", "A partly filled 5f shell has several states in r²SCAN, and a calculation can end in one that is up to 0.1 eV per atom above the lowest, with another gap and another ranking of the magnetic orders. In our tests, r²SCAN's volumes for metals with moments on uranium, plutonium or americium ran from 6% too small to 15% too large.", "The ground state's moments on neptunium are the spins alone, without the orbital moments that spin–orbit coupling brings. The real moments on neptunium, and their order, may be quite different, and in many such metals they vanish.", "DFT can miss strong correlation in the 5f bands of neptunium, so the real states at the Fermi level may be quite different.", "r²SCAN can give a metal moments that are too large, or that the real one lacks, and can choose the wrong order."], "caution": "Some of these results are doubtful; see the notes after them.", "values": {"resistivity_300K_microohm_cm": null}, "structure": {"origin_choice": 2, "cell": {"a": 3.997, "c": 8.256}, "sites": [["Np", "2c", 0.25, 0.25, 0.2848], ["As", "2a", 0.75, 0.25, 0], ["As", "2c", 0.25, 0.25, 0.64]], "relaxed_in": "r²SCAN", "starting_structure": "a measured one from the Crystallography Open Database"}, "ground_state": {"method": "r²SCAN", "program": "dft", "energy_above_hull_meV_per_atom": 41, "magnetic_order": "antiferromagnetic"}, "notes_on_the_results": {"notes": ["No value is given. Its Fermi surface has features that are too fine for the mesh. There were 2 runs, in which the phonons' mesh, the k-points and the Fermi surface's mesh stood for supercells of the following widths. At 12, 35 and 94 Å, the Fermi surface wasn't well resolved. At 12, 35 and 141 Å, the run lacked the memory.", "The run's numbers follow all the same. They may be far off.", "The DFT code relaxed the crystal again in PBEsol, starting from the ground state's magnetic order, where its volume is 8.3% smaller. The moments within its atoms' spheres are 6% below the ground state's. Linear response gave its harmonic phonons and their coupling to each spin's electrons, on a mesh that stands for a supercell 12 Å wide.", "With the spins held as they came out, the Boltzmann equation gives a perfect crystal 24.4 μΩ cm from phonons at 300 K, as the inverse of its mean conductivity. It is 16.4 in the plane of a and b, and 1014 along c. The mean free path, weighted by the current, is 7.79 nm.", "Carriers, in PBEsol: those of each spin have a plasma energy of 2.20 eV and 0.47 states per eV per atom, with λ = 0.076 and λ_tr = 0.25. λ_tr counts each collision by how much it turns the current.", "The two spins conduct alike along every direction, so the current isn't polarised.", "By Drude's formula, the resistivity is scaled from the plasma energies on the Fermi surface's mesh to the converged ones. On half as many points along each axis of that mesh, it differs by up to 16%. For a spin that carries much of the current, the density of states on the mesh for the Fermi surface is 14% below the converged one, so λ is probably about as much too low. These numbers are from the run at 12, 35 and 94 Å. The phonons were calculated directly at none of the wavevectors that would double the magnetic cell, so an instability there could be missed.", "The remaining notes are on the crystal's structure and ground state.", "The crystal lies 41 meV per atom above another structure of this formula, one built by analogy with a form of NpSb₂, in space group P2_1.", "Spin–orbit coupling takes the ground state's density of states at the Fermi level from 0.39 to 0.54 per eV per atom."]}, "run_times": {"this_property": ["PBEsol single point, 2 runs (12 atoms, spin-polarised): 23 s (32 k-points) and 1.9 min (392 k-points) on 4 vCPUs.", "PBEsol relaxation (12 atoms, 196 k-points, spin-polarised, 7 steps): 48 s on 16 vCPUs (AMD EPYC).", "PBEsol DFPT electron–phonon coupling with its ground state and Boltzmann resistivity (12 atoms, 243 k-points, 9-point q-mesh, 4,608-point fine k- and q-mesh, spin-polarised): 2.2 h on 60 vCPUs (Intel Xeon).", "PBEsol DFPT electron–phonon coupling with its ground state and Boltzmann resistivity, out of memory (12 atoms, 243 k-points, 9-point q-mesh, spin-polarised): 58 min on 60 vCPUs (Intel Xeon).", "Together these used 193 vCPU-hours."]}}